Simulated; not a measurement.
{"formula": "Zr5Fe6Al", "space_group": "Immm", "property": "orbital make-up of the electronic states", "method": {"name": "r²SCAN, with Löwdin's projections of the states", "program": "our DFT code", "known_error": "In our tests on 61 crystals, our DFT code and VASP agreed within 0.05 eV on a centre and 1 point on a share nine times in ten, but another choice of orbitals often changes a share by 10 to 60% of itself, and typically moves a centre by 0.1 eV, or by 0.3 for an early metal's d and 0.7 for a metal's p."}, "notes": ["Our DFT code projects the states on free atoms' orbitals, made orthogonal by Löwdin's method, and our own script averages over energy, so counts and shares are approximate.", "A shell's centre is the mean energy of the middle 80% of its filled states, over all its element's atoms, and its marks are the means around their 10% and 90% points. Its count includes its share of the bonds, so a formally empty shell has one too.", "Energies are from the Fermi level, and states are counted down to −12 eV, or −17 for Zr 4d and Al 3p. A shell may have gaps between its marks, so its centre is a mean and needn't be a level. Weight in a distant band can pull a mark far out, and the centre too.", "Densities of states are of both spins, and are converged to about 5%, except beside narrow peaks and in dips. Those at the Fermi level are averaged over about 0.1 eV, so beside a steep edge they take in its tail.", "The rest of the states lies in shells that aren't named, such as most elements' outer s, or in no orbital, as between the atoms. Most metals' empty p shells aren't projected on, so their neighbours' counts and shares take in part of that weight.", "The remaining notes are on the crystal's structure and ground state.", "r²SCAN puts the magnetic metals Cr, Fe and Co too low in energy beside many of their compounds, so one that has been made can seem unstable, most of all where that element is among its competing phases.", "r²SCAN can give a metal moments that are too large, or that the real one lacks, and can choose the wrong order."], "caution": "The crystal's structure or ground state is in some doubt; see the notes after the results.", "structure": {"cell": {"a": 4.498, "b": 6.372, "c": 13.695}, "sites": [["Zr", "2a", 0, 0, 0], ["Zr", "4i", 0, 0, 0.3438], ["Zr", "4j", 0.5, 0, 0.1709], ["Fe", "4h", 0, 0.2557, 0.5], ["Fe", "8l", 0, 0.2514, 0.164], ["Al", "2d", 0.5, 0, 0.5]], "relaxed_in": "r²SCAN", "starting_structure": "a guess, made by putting other elements into a known structure and scaling its cell"}, "values": {"filled_shells": {"Zr 4d": {"electrons_per_atom": 3.2, "centre_eV": -2.1, "lower_mark_eV": -3.9, "upper_mark_eV": -0.5}, "Fe 3d": {"electrons_per_atom": 6.8, "centre_eV": -2.11, "lower_mark_eV": -3.4, "upper_mark_eV": -0.5}, "Al 3p": {"electrons_per_atom": 2.6, "centre_eV": -2.9, "lower_mark_eV": -4.9, "upper_mark_eV": -0.6}}, "states_at_the_fermi_level_per_eV_per_atom": 0.78, "mean_states_per_eV_per_atom_in_ranges_from_the_fermi_level": {"−1.5 to 0 eV": 1.16, "−0.3 to 0 eV": 0.9, "0 to 0.3 eV": 0.66, "0 to 1.5 eV": 0.67}, "shares_at_the_fermi_level_percent": {"Fe 3d": 51, "Zr 4d": 27, "Al 3p": 4, "the rest": 18}, "states_at_the_fermi_level_per_eV_per_atom_of_its_element": {"Zr 4d": 0.5, "Fe 3d": 0.8, "Al 3p": 0.42}}, "ground_state": {"method": "r²SCAN", "program": "our DFT code", "energy_above_hull_meV_per_atom": 196, "magnetic_order": "ferrimagnetic", "kind_of_order_is_decided_in_this_method": false}, "notes_on_the_results": {"notes": ["Within 1.5 eV of the Fermi level the density of states, per eV and atom and averaged over about 0.1 eV, is highest (1.44) at −0.75 eV. Within 1.5 eV of the Fermi level it is lowest (0.56) at +1.20 eV.", "The remaining notes are on the crystal's structure and ground state.", "The magnetic order is undecided, since the lowest states are too close to rank with confidence."]}, "run_times": {"this_property": ["Our DFT code, r²SCAN single point with density of states (12 atoms, 8×8×8 k-mesh, 15×15×15 k-mesh for the density of states, spin-polarised): 2.0 min on 16 vCPUs (AMD EPYC)."]}}